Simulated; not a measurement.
{"formula": "Pd2AuIn", "space_group": "Fm-3m", "property": "orbital make-up of the electronic states", "method": {"name": "r²SCAN, with Löwdin's projections of the states", "program": "our DFT code", "known_error": "In our tests on 61 crystals, our DFT code and VASP agreed within 0.05 eV on a centre and 1 point on a share nine times in ten, but another choice of orbitals often changes a share by 10 to 60% of itself, and typically moves a centre by 0.1 eV, or by 0.3 for an early metal's d and 0.7 for a metal's p."}, "notes": ["Our DFT code projects the states on free atoms' orbitals, made orthogonal by Löwdin's method, and our own script averages over energy, so counts and shares are approximate.", "A shell's centre is the mean energy of the middle 80% of its filled states, over all its element's atoms, and its marks are the means around their 10% and 90% points. Its count includes its share of the bonds, so a formally empty shell has one too.", "Energies are from the Fermi level, and states are counted down to −12 eV, or −17 for In 5s and In 5p. A shell may have gaps between its marks, so its centre is a mean and needn't be a level. Weight in a distant band can pull a mark far out, and the centre too.", "Densities of states are of both spins, and are converged to about 5%, except beside narrow peaks and in dips. Those at the Fermi level are averaged over about 0.1 eV, so beside a steep edge they take in its tail.", "The rest of the states lies in shells that aren't named, such as most elements' outer s, or in no orbital, as between the atoms. Most metals' empty p shells aren't projected on, so their neighbours' counts and shares take in part of that weight.", "These states are calculated without spin–orbit coupling, which would split Au 5d and In 5p."], "values": {"filled_shells": {"Pd 4d": {"electrons_per_atom": 9.4, "centre_eV": -2.86, "lower_mark_eV": -5.2, "upper_mark_eV": -1.5}, "Au 5d": {"electrons_per_atom": 9.7, "centre_eV": -4.45, "lower_mark_eV": -5.6, "upper_mark_eV": -2.0}, "In 5s": {"electrons_per_atom": 1.2, "centre_eV": -6.32, "lower_mark_eV": -8.2, "upper_mark_eV": -2.0}, "In 5p": {"electrons_per_atom": 2.1, "centre_eV": -3.77, "lower_mark_eV": -6.4, "upper_mark_eV": -0.5}}, "states_at_the_fermi_level_per_eV_per_atom": 0.36, "mean_states_per_eV_per_atom_in_ranges_from_the_fermi_level": {"−1.5 to 0 eV": 0.43, "−0.3 to 0 eV": 0.38, "0 to 0.3 eV": 0.34, "0 to 1.5 eV": 0.31}, "shares_at_the_fermi_level_percent": {"Pd 4d": 37, "In 5p": 33, "Au 5d": 6, "In 5s": 5, "the rest": 19}, "states_at_the_fermi_level_per_eV_per_atom_of_its_element": {"Pd 4d": 0.26, "Au 5d": 0.091, "In 5s": 0.071, "In 5p": 0.46}}, "structure": {"cell": {"a": 6.44}, "sites": [["Pd", "8c", 0.25, 0.25, 0.25], ["Au", "4a", 0, 0, 0], ["In", "4b", 0.5, 0.5, 0.5]], "relaxed_in": "r²SCAN", "starting_structure": "a calculated one from the Materials Project"}, "ground_state": {"method": "r²SCAN", "program": "our DFT code", "energy_above_hull_meV_per_atom": 34, "magnetic_order": "none"}, "notes_on_the_results": {"notes": ["Within 1.5 eV of the Fermi level the density of states, per eV and atom and averaged over about 0.1 eV, is highest (2.29) at the lower end of that range. Within 1.5 eV of the Fermi level it is lowest (0.19) at −0.75 eV.", "The remaining notes are on the crystal's structure and ground state.", "The crystal lies 34 meV per atom above another structure of this formula, one from OQMD in space group P4/mmm."]}, "run_times": {"this_property": ["Our DFT code, r²SCAN single point with density of states (4 atoms, 10×10×10 k-mesh, 18×18×18 k-mesh for the density of states): 13 s on 4 vCPUs (AMD EPYC)."]}}